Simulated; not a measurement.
{"formula": "Cs2LiAsO4", "space_group": "Cmc2_1", "property": "infrared spectrum", "method": {"name": "r²SCAN, from the harmonic vibrations at Γ and the Born charges", "program": "dft", "known_error": "In our tests of r²SCAN on 200 measured infrared and Raman lines of 41 crystals, half of the frequencies were within 1.6% and nine in ten within 7%, soft ones worst, but no intensity was compared with a measurement."}, "notes": ["By symmetry, the optical modes are 9A2, seen in Raman spectra alone; and 14A1 + 8B1 + 14B2, seen in both Raman and infrared spectra.", "Only a few kinds of bond are examined in naming a mode's motion, so it may also stretch others.", "The lines are at their harmonic, transverse frequencies. Stability away from Γ wasn't calculated. Intensities are areas, averaged over directions and for a mole of the formula as it's written. A relative one has the largest as 100, and is null where symmetry forbids the line. Brackets give the direction of the field that is absorbed. Only the main shares of the kinetic energy are given.", "The remaining notes are on the crystal's structure and ground state.", "The gap in r²SCAN is typically 20 to 30% too narrow, by our tests."], "caution": "Some of these results are doubtful; see the notes after them.", "structure": {"cell": {"a": 5.979, "b": 12.261, "c": 8.201}, "sites": [["Cs", "4a", 0, 0.0664, 0], ["Cs", "4a", 0, 0.3953, 0.1466], ["Li", "4a", 0, 0.2067, 0.4165], ["As", "4a", 0, 0.3017, 0.7023], ["O", "4a", 0, 0.1658, 0.6586], ["O", "4a", 0, 0.3619, 0.5152], ["O", "8b", 0.2321, 0.3383, 0.8073]], "relaxed_in": "r²SCAN", "starting_structure": "a measured one from the Crystallography Open Database"}, "values": {"infrared_active_lines": 36, "strongest_line_cm-1": 804, "its_intensity_km_per_mol": 583, "total_intensity_km_per_mol": 3155, "highest_polar_longitudinal_frequency_cm-1": 852, "lines": [{"frequency_cm-1": 45, "symmetry": "A1 (∥ c)", "relative_intensity": 0, "raman_active": true, "kinetic_energy": "Cs 90%"}, {"frequency_cm-1": 47, "symmetry": "A2", "relative_intensity": null, "raman_active": true, "kinetic_energy": "Cs 84%"}, {"frequency_cm-1": 56, "symmetry": "B2 (∥ b)", "relative_intensity": 0, "raman_active": true, "kinetic_energy": "Cs 99%"}, {"frequency_cm-1": 59, "symmetry": "A1 (∥ c)", "relative_intensity": 0, "raman_active": true, "kinetic_energy": "Cs 98%"}, {"frequency_cm-1": 69, "symmetry": "A2", "relative_intensity": null, "raman_active": true, "kinetic_energy": "Cs 76%, O 16%"}, {"frequency_cm-1": 71, "symmetry": "A1 (∥ c)", "relative_intensity": 0, "raman_active": true, "kinetic_energy": "Cs 98%"}, {"frequency_cm-1": 74, "symmetry": "B2 (∥ b)", "relative_intensity": 3, "raman_active": true, "kinetic_energy": "Cs 87%"}, {"frequency_cm-1": 77, "symmetry": "B2 (∥ b)", "relative_intensity": 1, "raman_active": true, "kinetic_energy": "Cs 92%"}, {"frequency_cm-1": 77, "symmetry": "B1 (∥ a)", "relative_intensity": 0, "raman_active": true, "kinetic_energy": "Cs 83%, O 17%"}, {"frequency_cm-1": 81, "symmetry": "B2 (∥ b)", "relative_intensity": 11, "raman_active": true, "kinetic_energy": "Cs 52%, O 24%, As 23%"}, {"frequency_cm-1": 88, "symmetry": "A2", "relative_intensity": null, "raman_active": true, "kinetic_energy": "O 51%, As 24%, Cs 23%"}, {"frequency_cm-1": 91, "symmetry": "A1 (∥ c)", "relative_intensity": 13, "raman_active": true, "kinetic_energy": "Cs 38%, As 33%, O 28%", "motion": "shifts AsO₄ groups"}, {"frequency_cm-1": 94, "symmetry": "B1 (∥ a)", "relative_intensity": 12, "raman_active": true, "kinetic_energy": "O 36%, Cs 32%, As 29%"}, {"frequency_cm-1": 100, "symmetry": "A1 (∥ c)", "relative_intensity": 1, "raman_active": true, "kinetic_energy": "O 48%, As 43%", "motion": "shifts AsO₄ groups"}, {"frequency_cm-1": 119, "symmetry": "B1 (∥ a)", "relative_intensity": 0, "raman_active": true, "kinetic_energy": "O 86%", "motion": "turns AsO₄ groups"}, {"frequency_cm-1": 136, "symmetry": "A2", "relative_intensity": null, "raman_active": true, "kinetic_energy": "O 77%, Cs 15%", "motion": "turns AsO₄ groups"}, {"frequency_cm-1": 137, "symmetry": "B1 (∥ a)", "relative_intensity": 0, "raman_active": true, "kinetic_energy": "O 88%", "motion": "turns AsO₄ groups"}, {"frequency_cm-1": 142, "symmetry": "B2 (∥ b)", "relative_intensity": 0, "raman_active": true, "kinetic_energy": "As 56%, O 41%", "motion": "shifts AsO₄ groups"}, {"frequency_cm-1": 158, "symmetry": "A2", "relative_intensity": null, "raman_active": true, "kinetic_energy": "O 81%, As 16%", "motion": "turns AsO₄ groups"}, {"frequency_cm-1": 160, "symmetry": "A1 (∥ c)", "relative_intensity": 0, "raman_active": true, "kinetic_energy": "O 86%", "motion": "turns AsO₄ groups"}, {"frequency_cm-1": 184, "symmetry": "B2 (∥ b)", "relative_intensity": 0, "raman_active": true, "kinetic_energy": "O 94%", "motion": "turns AsO₄ groups"}, {"frequency_cm-1": 294, "symmetry": "A2", "relative_intensity": null, "raman_active": true, "kinetic_energy": "O 94%", "motion": "bends AsO₄ groups"}, {"frequency_cm-1": 304, "symmetry": "B1 (∥ a)", "relative_intensity": 0, "raman_active": true, "kinetic_energy": "O 98%", "motion": "bends AsO₄ groups"}, {"frequency_cm-1": 316, "symmetry": "B2 (∥ b)", "relative_intensity": 0, "raman_active": true, "kinetic_energy": "Li 60%, O 29%"}, {"frequency_cm-1": 322, "symmetry": "A1 (∥ c)", "relative_intensity": 11, "raman_active": true, "kinetic_energy": "O 74%, Li 20%", "motion": "bends AsO₄ groups"}, {"frequency_cm-1": 343, "symmetry": "A1 (∥ c)", "relative_intensity": 0, "raman_active": true, "kinetic_energy": "Li 66%, O 30%"}, {"frequency_cm-1": 346, "symmetry": "A2", "relative_intensity": null, "raman_active": true, "kinetic_energy": "O 70%, Li 22%", "motion": "bends AsO₄ groups"}, {"frequency_cm-1": 348, "symmetry": "B2 (∥ b)", "relative_intensity": 0, "raman_active": true, "kinetic_energy": "O 80%", "motion": "bends AsO₄ groups"}, {"frequency_cm-1": 376, "symmetry": "B1 (∥ a)", "relative_intensity": 60, "raman_active": true, "kinetic_energy": "O 76%, As 20%", "motion": "bends AsO₄ groups"}, {"frequency_cm-1": 379, "symmetry": "A1 (∥ c)", "relative_intensity": 5, "raman_active": true, "kinetic_energy": "O 67%, As 19%", "motion": "bends AsO₄ groups"}, {"frequency_cm-1": 391, "symmetry": "A1 (∥ c)", "relative_intensity": 62, "raman_active": true, "kinetic_energy": "O 69%, Li 21%", "motion": "bends AsO₄ groups"}, {"frequency_cm-1": 401, "symmetry": "B2 (∥ b)", "relative_intensity": 37, "raman_active": true, "kinetic_energy": "O 58%, Li 28%", "motion": "bends AsO₄ groups"}, {"frequency_cm-1": 425, "symmetry": "B2 (∥ b)", "relative_intensity": 1, "raman_active": true, "kinetic_energy": "O 83%, As 16%", "motion": "bends AsO₄ groups"}, {"frequency_cm-1": 442, "symmetry": "B1 (∥ a)", "relative_intensity": 20, "raman_active": true, "kinetic_energy": "Li 88%"}, {"frequency_cm-1": 472, "symmetry": "B2 (∥ b)", "relative_intensity": 12, "raman_active": true, "kinetic_energy": "Li 91%"}, {"frequency_cm-1": 472, "symmetry": "A2", "relative_intensity": null, "raman_active": true, "kinetic_energy": "Li 68%, O 20%"}, {"frequency_cm-1": 489, "symmetry": "A1 (∥ c)", "relative_intensity": 10, "raman_active": true, "kinetic_energy": "Li 70%, O 18%"}, {"frequency_cm-1": 771, "symmetry": "A1 (∥ c)", "relative_intensity": 8, "raman_active": true, "kinetic_energy": "O 79%, As 20%", "motion": "stretches As–O antisymmetrically"}, {"frequency_cm-1": 776, "symmetry": "B2 (∥ b)", "relative_intensity": 82, "raman_active": true, "kinetic_energy": "O 80%, As 20%", "motion": "stretches As–O antisymmetrically"}, {"frequency_cm-1": 789, "symmetry": "A1 (∥ c)", "relative_intensity": 49, "raman_active": true, "kinetic_energy": "O 86%", "motion": "stretches As–O"}, {"frequency_cm-1": 799, "symmetry": "B2 (∥ b)", "relative_intensity": 0, "raman_active": true, "kinetic_energy": "O 91%", "motion": "stretches As–O"}, {"frequency_cm-1": 804, "symmetry": "B1 (∥ a)", "relative_intensity": 100, "raman_active": true, "kinetic_energy": "O 80%, As 20%", "motion": "stretches As–O antisymmetrically"}, {"frequency_cm-1": 807, "symmetry": "A2", "relative_intensity": null, "raman_active": true, "kinetic_energy": "O 80%, As 20%", "motion": "stretches As–O antisymmetrically"}, {"frequency_cm-1": 817, "symmetry": "A1 (∥ c)", "relative_intensity": 31, "raman_active": true, "kinetic_energy": "O 93%", "motion": "stretches As–O"}, {"frequency_cm-1": 844, "symmetry": "B2 (∥ b)", "relative_intensity": 8, "raman_active": true, "kinetic_energy": "O 84%", "motion": "stretches As–O"}]}, "ground_state": {"method": "r²SCAN", "program": "dft", "energy_above_hull_meV_per_atom": 0, "magnetic_order": "none"}, "notes_on_the_results": {"notes": ["The second strongest line, at 776 cm⁻¹, is 82% as strong as the strongest, so a small error could make them change places.", "The Born charges, as means over directions and each element's atoms, are 1.35 for Cs, 1.06 for Li, 3.01 for As and −1.69 for O. A line's dipole needn't follow from the mean Born charges, since their principal values run from −2.35 to −1.28 for O."]}, "run_times": {"this_property": ["r²SCAN DFPT Γ-point phonons, permittivity and Born charges with their ground state (16 atoms, 45 k-points, further k-points of its own for the field's response): 41 s on 16 vCPUs (AMD EPYC)."]}}